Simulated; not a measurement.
{"formula": "Nb4SiC2", "space_group": "Cmcm", "property": "electric field gradients and quadrupole couplings", "method": {"name": "r²SCAN", "program": "dft", "known_error": "In our tests on 74 crystals, 83 quadrupole couplings of various elements lay typically 10% from the measured ones, and within 25% four times in five, though small ones can be far off."}, "notes": ["The gradients are for atoms at rest. Vzz is the tensor's principal value of largest size. A coupling is the size of eQVzz/h, for the isotope's tabulated quadrupole moment Q (Stone, IAEA, INDC(NDS)-0833, 2021). A site's number counts its element's sites in the structure's order."], "caution": "Some of these results are doubtful; see the notes after them.", "structure": {"cell": {"a": 3.301, "b": 10.445, "c": 11.081}, "sites": [["Nb", "4a", 0, 0, 0], ["Nb", "4c", 0, 0.4251, 0.25], ["Nb", "8f", 0, 0.2672, 0.6099], ["Si", "4c", 0, 0.1071, 0.25], ["C", "8f", 0, 0.3632, 0.0622]], "relaxed_in": "r²SCAN", "starting_structure": "a calculated one from the Alexandria database"}, "values": {"sites": {"Nb1": {"Vzz_1e21_V_per_m2": 8.9, "asymmetry": 0.34, "Vzz_axis": "at 85° to its shortest bond (to C)", "isotope": "93Nb", "quadrupole_coupling_size_MHz": 68.9, "highest_NQR_line_MHz": 11.4}, "Nb2": {"Vzz_1e21_V_per_m2": 8.73, "asymmetry": 0.78, "Vzz_axis": "along b", "isotope": "93Nb", "quadrupole_coupling_size_MHz": 67.5, "highest_NQR_line_MHz": 10.7}, "Nb3": {"Vzz_1e21_V_per_m2": -7.33, "asymmetry": 0.39, "Vzz_axis": "towards a neighbouring C", "isotope": "93Nb", "quadrupole_coupling_size_MHz": 56.7, "highest_NQR_line_MHz": 9.34}, "Si": {"Vzz_1e21_V_per_m2": 1.3, "asymmetry": 0.61}, "C": {"Vzz_1e21_V_per_m2": -0.83, "asymmetry": 0.09}}}, "ground_state": {"method": "r²SCAN", "program": "dft", "energy_above_hull_meV_per_atom": 51, "magnetic_order": "none"}, "notes_on_the_results": {"notes": ["By Löwdin's projections, Nb1's d orbitals hold 4.08 electrons, and dxy + dx²−y² − (dxz + dyz)/2 − dz² is −0.16, with z along the axis of Vzz; Nb2's d orbitals hold 4.26 electrons, and dxy + dx²−y² − (dxz + dyz)/2 − dz² is +0.02, with z along the axis of Vzz; Nb3's d orbitals hold 4.21 electrons, and dxy + dx²−y² − (dxz + dyz)/2 − dz² is −0.11, with z along the axis of Vzz. These counts move charge from anions to cations, so they compare only between sites with like neighbours, and to about 0.03 electron. A positive imbalance makes Vzz more positive, but uneven p orbitals, which aren't counted, often outweigh it.", "At Si and C, a coarser mesh of k-points may change the gradient by up to a quarter, or by 0.04 × 10²¹ V/m² where it is small."]}, "run_times": {"this_property": ["r²SCAN single point with electric field gradients, 2 runs (14 atoms): 9 s (450 k-points) and 15 s (960 k-points) on 16 vCPUs (AMD EPYC).", "r²SCAN single point (14 atoms, 450 k-points): 11 s on 16 vCPUs (AMD EPYC).", "Together these used 9.3 vCPU-minutes."]}}